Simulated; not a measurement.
{"formula": "Na5(CN2)3", "space_group": "Im-3m", "property": "band gap", "method": {"name": "HSE06, without phonons or spin–orbit coupling", "program": "dft", "known_error": "In our tests HSE06 and r²SCAN disagreed on which magnets are half-metals, as on Co₂MnSi and Co₂FeSi, and we have no test of one spin's gap against measurement."}, "notes": ["HSE06 exaggerates a metal's splitting of the spins, and can make a half-metal of one that really has no such gap, or no moments.", "The calculation keeps the crystal's symmetry, so it could miss a gap that needs orbitals or charges to order, or atoms to pair.", "The remaining notes are on the crystal's structure and ground state.", "Without a U, r²SCAN can turn an insulating salt or complex with moments into a metal."], "caution": "The crystal's structure or ground state is in some doubt; see the notes after the results.", "values": {"band_gap_eV": 0.0, "gap_of_one_spin_eV": 4.93}, "structure": {"cell": {"a": 7.163}, "sites": [["Na", "2a", 0, 0, 0], ["Na", "8c", 0.25, 0.25, 0.25], ["C", "6b", 0, 0.5, 0.5], ["N", "12e", 0.3285, 0, 0]], "relaxed_in": "r²SCAN", "starting_structure": "a calculated one from the Materials Project"}, "ground_state": {"method": "r²SCAN", "program": "dft", "energy_above_hull_meV_per_atom": 70, "band_gap_eV": 0.0, "magnetic_order": "ferromagnetic", "kind_of_order_is_decided_in_this_method": false}, "notes_on_the_results": {"notes": ["It is a half-metal in HSE06: the majority spin has a gap of 4.93 eV, with the Fermi level about 0.5 eV above the gap's lower edge.", "In r²SCAN it is a half-metal too.", "The remaining notes are on the crystal's structure and ground state.", "The magnetic order is undecided, since no order with opposed spins was tried. DFT often gives a metal weak moments that the real one lacks, so this one's may not be real."]}, "run_times": {"this_property": ["HSE06 single point with band energies (14 atoms, 5×5×5 k-mesh, bands at 4 k-points, spin-polarised): 1.8 min on 16 vCPUs (AMD EPYC)."]}}